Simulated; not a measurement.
{"formula": "ErMn12", "space_group": "I-4m2", "property": "optical response and colour of a metal", "method": {"name": "r²SCAN", "program": "our DFT code", "known_error": "In our tests on 21 metals, its reflectance near 633 nm missed the measured one by 4 percentage points in the median, but by 19 to 28 in copper, TiN and AuAl₂, and in an earlier test by 38 in VN."}, "notes": ["The spectrum is that of independent particles, without local fields or spin–orbit coupling. The free electrons' damping isn't calculated, but taken as 0.1 eV. The transitions between bands are smeared by 0.1 eV, and their lifetimes, which would smooth peaks and dips, are left out.", "A reflectance is a flat surface's at normal incidence, and the colour is that of its mirror reflection in daylight. They and ε are means over polarisations. The film is free-standing and has that mean ε, and the sunlight is AM1.5G. The sphere is far smaller than the wavelength, and a value for a range is a mean over photon energy.", "These are the figures of the magnetic order that is given, and can change much with that order. The plasma energy and colour can be far off if the moments are false. The 4f electrons of Er are held in the core, so every transition from or to them is missing.", "The lowest plasmon is taken as the first energy at which ε₁ rises through zero with an ε₂ under 2, or under 5 if that zero is sharp. The strongest peak of energy loss can lie far higher. Over 8 eV ε₁ often grazes zero, so the plasmon can be many eV wide, and another zero could have counted. Its energy hasn't been tested against measurement.", "The remaining notes are on the crystal's structure and ground state.", "Er is calculated as trivalent, with its 4f electrons held in the core, so their moment and levels are left out. Its PAW file is pslibrary's, regenerated with an added f projector that was set by agreement with VASP.", "A non-collinear magnetic order, of which none was calculated, may be lower.", "r²SCAN can give a metal moments that are too large, or that the real one lacks, and can choose the wrong order.", "r²SCAN's large moments on Mn made several metals' volumes over 5% too large in our tests."], "caution": "The crystal's structure or ground state is in some doubt; see the notes after the results.", "values": {"unscreened_plasma_energy_of_free_electrons_eV": 1.25, "least_unscreened_plasma_energy_over_polarisations_eV": 0.86, "polarisation_of_plasmon_and_onset": "along c", "lowest_plasmon_eV": 13.38, "interband_onset_eV": null, "reflectance_percent": {"450 nm": 46, "550 nm": 46, "633 nm": 49, "650 nm": 50}, "permittivity_at_633_nm": {"ε1": 2.1, "ε2": 17}, "interband_ε2": {"0.5 eV": 32, "0.75 eV": 41, "1 eV": 36, "1.25 eV": 33, "1.5 eV": 27, "2 eV": 17, "3 eV": 15, "5 eV": 8.3}, "colour_CIELAB": {"L*": 74, "a*": 2, "b*": 0, "C*": 2}, "sunlight_absorbed_by_an_opaque_piece_percent": 47, "daylight_through_a_10_nm_film_percent": 28, "width_of_hyperbolic_range_eV": 0.0, "absorption_of_a_small_sphere_in_water_um2_per_um3": {"400 to 700 nm": 14, "700 to 1350 nm": 4.6}, "mean_interband_ε2_from_800_to_2500_nm": 34}, "structure": {"cell": {"a": 9.032, "c": 5.027}, "sites": [["Er", "2a", 0, 0, 0], ["Mn", "8h", 0.2464, 0.7464, 0.25], ["Mn", "8i", 0.2227, 0, 0.5275], ["Mn", "8i", 0.3515, 0, 0.0357]], "relaxed_in": "r²SCAN", "starting_structure": "a measured one from the Crystallography Open Database"}, "ground_state": {"method": "r²SCAN", "program": "our DFT code", "energy_above_hull_meV_per_atom": 16, "magnetic_order_without_4f_moments": "antiferromagnetic", "kind_of_order_is_decided_in_this_method": false}, "notes_on_the_results": {"notes": ["The free electrons' plasma energy is 1.25 eV (0.9 across c and 1.8 along c). The plasmon is given for light polarised along c, where the crystal conducts best. That polarisation's ε₁ first rises through zero at 0.18 eV, but with an ε₂ of 79 that is too damped to count as a plasmon. The lowest zero that is sharp, or has little loss, is the plasmon at 13.38 eV.", "Up to 8 eV, the mean ε₂ of the transitions between bands has local peaks of 40 at 0.8 eV and 5.0 at 7.3 eV. For light polarised along c, the ε₂ of the transitions between bands is already over 1 at 0.3 eV, the lowest energy that is looked at, so no onset is given. A clear window, in which it stays under 1 just above the plasmon, is looked for only where the plasmon lies under 5 eV.", "The absorption of a small sphere of it in water has no strong, clear peak between 0.5 and 5 eV, but rises to 63 μm² per μm³ by 5 eV. The sphere's plasmon needs ε₁ near −3.5 and a small ε₂.", "The remaining notes are on the crystal's structure and ground state.", "Its volume ends 19% larger than in the measured structure from which it began, which is beyond the usual error.", "The crystal's relaxation began in space group I4/mmm with 13 atoms in the primitive cell, and didn't keep that symmetry.", "The magnetic order is undecided, since the runs disagree on how the lowest states rank.", "Against the structure on which the magnetic orders were first compared, the lowest one's relaxation strains the crystal by up to 1.9% and shifts atoms by up to 0.18 Å."]}, "run_times": {"this_property": ["Our DFT code, r²SCAN single point with independent-particle optics (26 atoms, 250 k-points, 253 empty bands, spin-polarised): 97 min on 16 vCPUs (AMD EPYC)."]}}